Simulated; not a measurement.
{"formula": "SiSe", "space_group": "Imma", "property": "refractive index and optical absorption", "method": {"name": "r²SCAN+rVV10 by independent particles, moved to HSE06's gap, without excitons, local fields, phonons or spin–orbit coupling", "program": "dft", "known_error": "In our tests on 54 crystals with direct gaps over 1.2 eV, it missed the refractive index measured below the gap by 3% on average, while Abbe numbers were about a quarter too high, and absorption near the edge was often only half the measured."}, "caution": "Some of these results are doubtful; see the notes after them.", "structure": {"cell": {"a": 3.503, "b": 3.964, "c": 15.145}, "sites": [["Si", "4e", 0, 0.25, 0.0426], ["Se", "4e", 0, 0.25, 0.3592]], "relaxed_in": "r²SCAN+rVV10", "starting_structure": "a calculated one from the Alexandria database"}, "values": {"refractive_index_at_long_wavelengths": 2.67, "electronic_permittivity": 7.13, "refractive_index_at_589_nm": 2.59, "refractive_index_at_589_nm_by_polarisation": {"along a": 2.86, "along b": 2.24, "along c": 2.66}, "birefringence_at_long_wavelengths": 0.291, "birefringence_at_589_nm": 0.62, "abbe_number": null, "onset_of_direct_absorption_at_1_per_μm_eV": 0.73, "onset_above_band_gap_eV": 0.01, "onset_of_direct_absorption_at_10_per_μm_eV": 3.97, "direct_absorption_at_589_nm_per_μm": 1.6, "efficiency_of_an_ideal_solar_cell_0.5_μm_thick_by_direct_absorption_percent": 22.1}, "ground_state": {"method": "r²SCAN+rVV10", "program": "dft", "energy_above_hull_meV_per_atom": 66, "magnetic_order": "none"}, "notes_on_the_results": {"notes": ["Every transition is moved up by 0.52 eV, which makes the least direct gap 0.73 eV, as in HSE06. That is also its band gap.", "The transition across r²SCAN+rVV10's least direct gap, at Γ, is weak: its Kane energy 2|p|²/m is 0.34 eV, as a mean over polarisations (0.00 along a, 1.0 along b and 0.00 along c). No transition at that point up to 3.0 eV higher has a mean Kane energy of 1 eV.", "Some polarisation reaches 1 per μm at 0.73 eV, and at 3.29 eV all of them do, a spread of 2.57 eV. By axis, it is first reached at 3.29 eV along a, 0.73 eV along b and 2.92 eV along c.", "Up to 8 eV, the mean ε₂, smoothed, has peaks of 2.0 at 0.9 eV, 14 at 5.1 eV and 16 at 6.1 eV.", "Light of 589 nm lies above the direct gap, so the index there is the real part of a complex one, which we haven't tested and which can change fast with the wavelength. The mean index rises by 0.1750 from 656 to 486 nm, for an Abbe number of 9.1, which doesn't count, since the crystal absorbs at or near those wavelengths.", "Sunlight (AM1.5G) offers 59.4 mA/cm² above the band gap of 0.72 eV, of which a film 500 nm thick on a mirror, with no reflection at its front, absorbs 54.0. With only the radiative loss of a perfect absorber with that gap, a film's efficiency would be 22.1%. That is as uncertain as the absorption near the edge.", "The shift exceeds the gap that it corrects, so the strength of the absorption near the edge is uncertain. Local fields would lower the index and the absorption most for light polarised perpendicular to its layers. In our tests on four layered semiconductors, that index less the one within the layers was 0.2 to 0.6 too high, so a large birefringence may be half the real one, and a small one many times too small or of the wrong sign.", "The onsets share the error of HSE06's gap. In our tests on 27 semiconductors to which it gave under 1 eV, HSE06 missed the measured gap by 0.2 eV on average.", "The remaining notes are on the crystal's structure and ground state.", "In r²SCAN+rVV10, a gap as narrow as this crystal's is often half the real one, or less."]}, "run_times": {"this_property": ["HSE06 single point with band energies, 2 runs (4 atoms, 243 k-points): 15 s (bands at 2 k-points) and 20 s (bands at 4 k-points) on 16 vCPUs (AMD EPYC).", "r²SCAN+rVV10 single point with independent-particle optics, 2 runs (4 atoms, 320 k-points): 10 s (1 k-point for the optics, 6 empty bands) and 3.5 min (20 empty bands) on 4 vCPUs (AMD EPYC).", "Together these used 24 vCPU-minutes."]}}